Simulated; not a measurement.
{"formula": "CuFeF5", "space_group": "P-1", "property": "Bader charges", "method": {"name": "r²SCAN+U (U = 3 eV on Cu and 2.5 eV on Fe), with Bader's analysis of the density", "program": "our DFT code", "known_error": "In our tests on over 100 crystals, our DFT code's and VASP's mean charges of an element differed by 0.01 e in the median, and by about 0.3 e at most, in perchlorates, where our DFT code's match a calculation with all the electrons."}, "notes": ["A Bader charge is not an oxidation state: in a salt it's usually smaller, and in an alloy it also counts how the atoms share the space.", "Our own script averages the atoms' charges, and gives any maximum of the density on a bond between two like atoms of a non-metal or metalloid to those atoms.", "The remaining notes are on the crystal's structure and ground state.", "In our tests on five chlorides and bromides, the gap in r²SCAN with a U was up to 1.5 eV too narrow. We have tested no fluoride, whose gap may be several eV too narrow.", "r²SCAN+U can choose the wrong magnetic order, or give one to a crystal that really has none.", "Where Cu is beyond divalent, the gap and the moments can be false: r²SCAN with a U gave both to LaCuO₃, whose films are paramagnetic metals (Wang et al., arXiv:2504.07369, 2025)."], "values": {"mean_charges_e": {"Cu": 1.45, "Fe": 2.18, "F": -0.73}, "mean_basin_volumes_Å3": {"Cu": 10.8, "Fe": 7.1, "F": 14.4}}, "structure": {"cell": {"a": 3.833, "b": 4.948, "c": 5.222, "alpha": 93.35, "beta": 104.86, "gamma": 108.2}, "sites": [["Cu", "1a", 0, 0, 0], ["Fe", "1g", 0, 0.5, 0.5], ["F", "1h", 0.5, 0.5, 0.5], ["F", "2i", 0.063, 0.8185, 0.3033], ["F", "2i", 0.221, 0.7636, 0.8364]], "relaxed_in": "r²SCAN+U (U = 3 eV on Cu and 2.5 eV on Fe)", "starting_structure": "a calculated one, made by putting other elements into a structure from the Materials Project or the Crystallography Open Database and relaxing it with the learned potential PET-OMat"}, "ground_state": {"method": "r²SCAN+U", "program": "our DFT code", "energy_above_hull_meV_per_atom": 30, "magnetic_order": "antiferromagnetic"}, "run_times": {"this_property": ["Our DFT code, r²SCAN+U single point with Bader charges (14 atoms, 240 k-points, spin-polarised): 30 s on 16 vCPUs (AMD EPYC)."]}}